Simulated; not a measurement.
{"subject": "Diffusion of one Re adatom on bare wurtzite ZnO(10-10)", "series": ["Adatoms on bare wurtzite ZnO(10-10), in which the adatom changes", "Re adatoms on bare faces of compounds and semiconductors, in which the substrate changes"], "substrate": "The cell has Zn₆₄O₆₄ and one adatom, in 12.90 × 10.39 Å at 90°, and is 24.8 Å high. The slab was cut from the bulk crystal, with 4 bilayers, of which the lowest 2 are held. Its back is bare. Its lattice constants are r²SCAN+rVV10's. The clean slab was relaxed in each semilocal method, also from one random shake, which found nothing lower by over 0.02 eV.", "method": {"r²SCAN+rVV10": "Plane-wave PAW in the DFT code, with a cutoff of 570 eV (the middle of a smooth one), 2 × 2 k-points shifted off Γ, Gaussian smearing of 0.01 eV extrapolated to zero, and a dipole correction. Spin is collinear, with a free moment. Each site and saddle is converged to 0.03 eV/Å on DFT's own forces, and each saddle's DFT curvature along its path is negative or nearly zero, unless a doubt says otherwise. Forces had an SCF tolerance of 1e-6 eV an atom, which is looser than the default. Each energy had the default, and the program's search for lower electronic states.", "rev-vdW-DF2": "Converged in the same way in the same cell, with a cutoff of 510 eV. Its points began at r²SCAN+rVV10's, and it had no search of its own for other sites or paths.", "PBEsol": "Converged in the same way in the same cell, with a cutoff of 510 eV. Its points began at r²SCAN+rVV10's, and it had no search of its own for other sites or paths.", "HSE06+D3(BJ)": "Single points on r²SCAN+rVV10's structures, at 510 eV, with the search for lower electronic states. D3 has its published weights, under which its coefficients can jump along a path, so the barriers are HSE06's without it. Only each route's highest saddle was repeated.", "search": "The learned potential PET-MAD-S v1.6.0 and then PET-OMat-S v1.0.0, corrected to this case's 119 r²SCAN+rVV10 points, proposed the structures. From 18 unlike places it found 2 sites and traced 5 paths between sites. Exchange with the surface's atoms isn't covered. Every energy here is DFT's, but which sites a saddle joins, and the stability of each point in other directions, rest on that corrected potential. Further rounds let routes stop at minima beneath the surface that lie above the lowest site, but DFT converged no lower route, so the sites and routes are the earlier rounds'.", "left_out": "The energies have no zero-point or thermal part, and no spin–orbit coupling. The cell is neutral, and the surface has no defects but those named."}, "known_errors": ["Against 87 measured barriers on flat faces, mostly of metals, r²SCAN+rVV10's median error is 26% (0.08 eV), more often too high than too low, which misses our mark of 20%. Between cases that share an adatom or a substrate and differ by over 0.1 eV, it has the right order in 169 of 186 pairs, with a mean error of 47% of the mean difference. The measurements have errors too, and those of different laboratories sometimes differ severalfold. Only 9 of them aren't on metals (Ge(001), Si(001), TiO2(110), graphene), and there the median error is 31% (0.09 eV), or 26% in PBEsol.", "Against 26 measured adsorption energies of metal atoms, nearly all on metals, r²SCAN+rVV10's median error is 26% (0.53 eV; always guessing the measured median gives 15%), and it binds too strongly in 21. That misses our mark of 10%.", "A harder search from other starts, begun on another potential, was made for 19 random cases of this sort (4 slower ones, on the less symmetric faces above all, had not ended, and may do worse). It changed 1 of 18 barriers by over 0.03 eV (+0.12 eV), and 3 more had a value in only one of the searches. Rearranged structures are only met by chance, and it met one over 0.1 eV below the usual search's lowest in 4 of those cases. In one its lowest site was 0.1 eV (3%) lower.", "Thicker or wider slabs of this sort weren't tried with an adatom."], "meanings": "An adsorption energy is from the clean slab and the free atom, and is negative where the atom binds. A barrier for hopping is the highest saddle on the lowest route that was found from the adatom's lowest site to a copy of it, less that site's energy. A structure counts as rearranged, and not as a site, if an atom of the slab has left its place, or if the adatom lies over 2 Å below where it would touch the slab from above (by covalent radii).", "doubts": ["Some of these results are doubtful; see the notes after them."], "energies_eV": {"barrier for hopping, in the easiest direction": {"r²SCAN+rVV10": 0.244, "rev-vdW-DF2": 0.19, "PBEsol": 0.209, "HSE06": 0.211}, "barrier for hopping, in any other direction": {"r²SCAN+rVV10": 1.303, "rev-vdW-DF2": 1.502, "PBEsol": 1.585, "HSE06": 1.107}, "adsorption energy": {"r²SCAN+rVV10": -2.415, "rev-vdW-DF2": -2.361, "PBEsol": -2.554, "HSE06+D3(BJ)": -2.003}, "adsorption energy in the rearranged structure": {"r²SCAN+rVV10": -4.15}}, "agreement_between_methods": ["The barrier for hopping spans 0.054 eV among these 4 methods, or 25% of their mean size.", "The adsorption energy spans 0.551 eV among these 4 methods, or 24% of their mean size.", "They agree on the sign of each energy that more than one of them gives."], "routes_in_r²SCAN+rVV10": {"barrier for hopping, in the easiest direction": "The route runs along [1-210]. On the corrected potential the route has 2 moves, of 1.6 and 1.6 Å, and advances by (-3.2, 0.0) Å.", "barrier for hopping, in any other direction": "The route runs across [1-210]. On the corrected potential the route has 2 moves, of 2.2 and 3.0 Å, and advances by (0.0, 5.2) Å."}, "sites_and_saddles_in_r²SCAN+rVV10": {"lowest site": {"nearest_neighbours_A": "1 O at 1.84, 1 Zn at 2.49, 1 Zn at 2.72", "height_over_the_clean_slab's_outermost_atom_A": 1.49, "most_displaced_atom_of_the_slab": "Zn, by 1.20 Å, with its neighbours 1 O at 2.01, 1 O at 2.04, 1 O at 2.09, 1 Re at 2.49 Å", "adatom's_Bader_charge_e": 0.47, "adatom's_Hirshfeld_moment_muB": 2.87, "cell's_moment_muB": 3.0, "highest_filled_and_lowest_empty_level_at_the_sampled_k_points_from_the_vacuum_eV": {"r²SCAN+rVV10": [-4.61, -3.91], "HSE06+D3(BJ)": [-4.76, -3.44]}, "atoms_around_the_adatom_A": "Re 0.00 0.00 0.00; O 0.65 1.15 -1.28; Zn 0.79 -1.96 -1.30; Zn -2.15 -0.85 -1.44; O -2.42 1.07 -1.52; Zn -0.89 1.60 -2.48; O -0.80 -1.77 -2.56; Zn 2.34 1.51 -2.27; O 2.45 -1.75 -2.43"}, "saddle of the hop in the easiest direction": {"energy_over_the_lowest_site_eV": 0.244, "nearest_neighbours_A": "1 O at 1.83, 1 Zn at 2.48", "height_over_the_clean_slab's_outermost_atom_A": 1.6, "most_displaced_atom_of_the_slab": "Zn, by 1.21 Å, with its neighbours 2 O at 2.03, 1 O at 2.09, 1 Re at 2.48 Å", "adatom's_Bader_charge_e": 0.44, "adatom's_Hirshfeld_moment_muB": 3.02, "cell's_moment_muB": 3.0, "highest_filled_and_lowest_empty_level_at_the_sampled_k_points_from_the_vacuum_eV": {"r²SCAN+rVV10": [-4.09, -3.92], "HSE06+D3(BJ)": [-4.11, -3.69]}, "adatom's_rough_share_of_the_motion_along_the_path": 0.85, "atoms_around_the_adatom_A": "Re 0.00 0.00 0.00; O 0.00 1.17 -1.41; Zn 0.00 -2.06 -1.39; Zn -1.64 1.48 -2.46; Zn 1.65 1.48 -2.46; O -1.62 -1.85 -2.58; O 1.63 -1.85 -2.58; O -3.21 0.87 -1.59; O 3.22 0.87 -1.60; Zn -3.13 -0.96 -1.85; Zn 3.14 -0.96 -1.84"}, "saddle of the hop in another direction": {"energy_over_the_lowest_site_eV": 1.303, "nearest_neighbours_A": "1 Zn at 2.58, 1 Zn at 2.89", "height_over_the_clean_slab's_outermost_atom_A": 1.95, "most_displaced_atom_of_the_slab": "Zn, by 0.36 Å", "adatom's_Bader_charge_e": 0.3, "adatom's_Hirshfeld_moment_muB": 4.82, "cell's_moment_muB": 5.0, "highest_filled_and_lowest_empty_level_at_the_sampled_k_points_from_the_vacuum_eV": {"r²SCAN+rVV10": [-5.11, -3.82], "HSE06+D3(BJ)": [-5.37, -3.42]}, "adatom's_rough_share_of_the_motion_along_the_path": 0.89, "atoms_around_the_adatom_A": "Re 0.00 0.00 0.00; Zn 1.67 0.27 -1.95; Zn -1.61 0.32 -2.38; O 0.05 -0.45 -2.96; O -1.55 2.11 -1.91; O 1.65 2.17 -1.97; Zn 0.06 -2.40 -2.79; O -1.57 -2.98 -1.94; Zn 0.05 2.74 -2.79; O 1.64 -3.06 -1.94"}, "rearranged structure": {"energy_over_the_lowest_site_eV": -1.735, "nearest_neighbours_A": "1 O at 1.69, 1 O at 1.78, 2 Zn at 2.44", "height_over_the_clean_slab's_outermost_atom_A": 1.21, "most_displaced_atom_of_the_slab": "O, by 2.42 Å, with its neighbours 1 Re at 1.69 Å", "adatom's_Bader_charge_e": 1.21, "adatom's_Hirshfeld_moment_muB": 0.0, "atoms_around_the_adatom_A": "Re 0.00 0.00 0.00; O 0.68 1.20 0.97; O -1.31 -1.15 0.34; Zn -0.25 1.09 -2.17; Zn 1.51 -1.38 -1.34; O -0.11 -2.20 -2.18; Zn -1.76 -2.36 -1.10; Zn 2.85 0.88 -2.00; O -0.33 3.07 -2.20; O -0.28 0.43 -3.99"}}, "clean_surface": {"band_edges_on_a_Γ_centred_2x2_mesh_from_the_vacuum_eV": {"r²SCAN+rVV10": [-5.91, -4.65], "HSE06+D3(BJ)": [-6.7, -4.17]}, "the_same_at_the_k_points_of_the_adatom's_runs,_which_can_miss_the_edges": {"r²SCAN+rVV10": [-6.07, -4.2], "HSE06+D3(BJ)": [-6.86, -3.74]}}, "free_atom": {"moment_muB": {"r²SCAN+rVV10": 5.0, "rev-vdW-DF2": 5.0, "PBEsol": 5.0, "HSE06+D3(BJ)": 5.0}}, "notes_on_the_results": {"doubts": ["The search in r²SCAN+rVV10 ended with a site or path that DFT hadn't converged and that might change a barrier.", "r²SCAN+rVV10 converged on a lower minimum than the one given, which the search's last paths don't include, so it may have missed a lower site.", "The search met a structure in which the atom has gone beneath the surface, or displaced or reacted with its atoms, and which is 1.74 eV lower in r²SCAN+rVV10. So any barriers are those of a metastable adatom, and the barrier to that structure, which wasn't calculated, may be lower.", "In r²SCAN+rVV10 a path between sites that is lower than the hop leads down into a rearranged structure, on the corrected potential. It wasn't counted as a hop, so the atom may well sink or react before it hops, and no rates are given.", "In r²SCAN+rVV10 the rearranged structure has partly filled or nearly touching levels, so the energy and moment there may depend on the cell and the k-mesh, and no polaron was sought.", "In r²SCAN+rVV10, rev-vdW-DF2, PBEsol and HSE06+D3(BJ) the spin differs between a site and its saddle. The barrier assumes that it changes freely, and a crossing of the two states elsewhere on the path could lie higher."]}, "run_times": ["r²SCAN+rVV10 relaxation of a clean slab (128 atoms): 177 s on 16 vCPUs (AMD EPYC).", "search for sites and paths on the learned potential PET-MAD-S v1.6.0 (129 atoms): 500 s on 16 vCPUs (Intel Xeon).", "r²SCAN+rVV10 single points that steer the search in the DFT code, 10 runs (129 atoms): 17 to 51 s each on one H100.", "search for sites and paths on the learned potential PET-MAD-S v1.6.0, corrected to the DFT points so far (129 atoms): 451 s on 16 vCPUs (Intel Xeon).", "search for sites and paths on the learned potential PET-OMat-S v1.0.0, corrected to the DFT points so far, 9 runs (129 atoms): 163 to 608 s each on 16 vCPUs (AMD EPYC, Intel Xeon).", "r²SCAN+rVV10 points that settle a minimum, and its search for lower states, in the DFT code, 4 runs (129 atoms): 46 to 114 s each on one H100.", "r²SCAN+rVV10 points that settle a saddle, and its search for lower states, in the DFT code, 9 runs (129 atoms): 63 to 344 s each on one H100.", "r²SCAN+rVV10 single point of a clean slab, with the search for lower states, in the DFT code (128 atoms): 124 s on 16 vCPUs (AMD EPYC).", "r²SCAN+rVV10 states of a free atom in the DFT code (1 atoms): 43 s on 8 vCPUs (AMD EPYC).", "r²SCAN+rVV10 single point of a clean slab, for its band edges, in the DFT code (128 atoms): 7 s on one H200.", "r²SCAN+rVV10 single points for the adatom's vibrations in the DFT code, 3 runs (129 atoms): 39 to 50 s each on one H100.", "rev-vdW-DF2 relaxation of a clean slab, 2 runs (128 atoms): 33 to 136 s each on 16 vCPUs (AMD EPYC).", "rev-vdW-DF2 single point of a clean slab, with the search for lower states, in the DFT code (128 atoms): 88 s on 16 vCPUs (AMD EPYC).", "rev-vdW-DF2 states of a free atom in the DFT code (1 atoms): 25 s on 8 vCPUs (AMD EPYC).", "rev-vdW-DF2 points that settle a minimum, and its search for lower states, in the DFT code (129 atoms): 43 s on one H100.", "rev-vdW-DF2 points that settle a saddle, and its search for lower states, in the DFT code, 2 runs (129 atoms): 55 to 62 s each on one H100.", "PBEsol relaxation of a clean slab, 2 runs (128 atoms): 18 to 107 s each on 16 vCPUs (AMD EPYC).", "PBEsol single point of a clean slab, with the search for lower states, in the DFT code (128 atoms): 101 s on 16 vCPUs (AMD EPYC).", "PBEsol states of a free atom in the DFT code (1 atoms): 14 s on 8 vCPUs (AMD EPYC).", "PBEsol points that settle a minimum, and its search for lower states, in the DFT code (129 atoms): 48 s on one H100.", "PBEsol points that settle a saddle, and its search for lower states, in the DFT code, 2 runs (129 atoms): 47 to 61 s each on one H100.", "HSE06+D3(BJ) single point of a clean slab, with the search for lower states, in the DFT code (128 atoms): 51 s on one H200.", "HSE06+D3(BJ) states of a free atom in the DFT code (1 atoms): 29 s on 8 vCPUs (AMD EPYC).", "HSE06+D3(BJ) single point of a clean slab, for its band edges, in the DFT code (128 atoms): 11 s on one H200.", "HSE06+D3(BJ) single points, with the search for lower states, in the DFT code (129 atoms): 355 s on one H100."]}